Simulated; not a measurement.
{"material": "amorphous SiO₂/largely crystalline HfO₂ with an oxide layer of 75% Ge and 25% Ca", "family": "dipole layers between amorphous silica and largely crystalline hafnia", "design": {"dopant": "Ge", "codopant": "Ca", "share": 25}, "added_cations_1e14_per_cm2": {"Ca": 1.81, "Ge": 5.44}, "method": "Learned potentials made this structure. NEP89 quenched the two films, and PET-MAD relaxed them, and then, with every mass set to 25 u, melted the middle of the stack at 5000 K, held it at 3200 K for 4.5 ps, cooled it to 1400 K in 9 ps and then to 100 K, and relaxed it. r²SCAN at 500 eV (PAW, Γ point, dipole correction) then relaxed it for up to 12 steps, towards 0.12 eV/Å. Atoms tagged 0 stayed where the potentials put them, and those tagged 2 moved as one body. The undoped stacks' and crystalline oxides' values were calculated beforehand in the DFT code, with the same PAW files. A threshold shift is the vacuum step of a blank, which is the same stack with a layer of HfO₂, less this stack's.", "check_against_measurements": "This method missed its check: for six elements, differences between mean shifts were 0.32 V off, where 0.25 was allowed and predicting no change gives 0.44. That supports a large change's direction, and not its size. The other quantities are unchecked. No measured shift was compared for Ca. No measured shift was compared for Ge.", "limits": "There is no silicon channel, gate metal or fixed charge, and the layer was put at the interface by hand. The potentials have no explicit long-range electrostatics. PET-MAD's energies favour large dipoles more than r²SCAN's do, so it probably exaggerates differences between layers. The slab's free faces can set its gap. The melt's height is fixed by an assumed volume for each oxide, which the added thickness mostly repeats.", "note": "This is one small glass. Its step scatters from glass to glass by 0.6 to 1.2 V, depending on the layer, so only the mean of many is a prediction. A state's shares are as the DFT code divides it among the atoms, and another division would give other shares.", "zero_of_the_shifts": "The blank only adds HfO₂ to HfO₂, which should shift nothing, yet its vacuum step lies 0.26 ± 0.05 V from that of the stack with no layer, for an unknown cause. So the zero of these shifts is unsure by about that much, and those from the blank were mostly more negative than the measured ones. This layer's mean shift is negative from the blank and positive from the stack with no layer, so the calculation doesn't show which way it moves a threshold.", "threshold_shift_of_all_cells_V": {"mean": -0.26, "standard_error": 0.087, "cells": 128, "mean_from_the_stack_with_no_layer": 0.005}, "r2SCAN": {"vacuum_step_hafnia_less_silica_eV": 0.161, "slab_gap_eV": 3.324, "highest_filled_state_shares": {"O": 0.93, "Si": 0.0, "Hf": 0.07, "Ge": 0.0, "Ca": 0.0}, "lowest_empty_state_shares": {"O": 0.67, "Si": 0.16, "Hf": 0.02, "Ge": 0.12, "Ca": 0.04}, "threshold_shift_V": -1.451, "largest_force_left_eV_per_angstrom": 0.125, "dopants": {"Ca": {"effective_coordination_number": 3.96, "oxygen_bond_angstrom": 2.287, "share_of_its_oxygens_on_Si": 0.22, "share_of_its_oxygens_on_Hf": 0.78}, "Ge": {"effective_coordination_number": 4.08, "oxygen_bond_angstrom": 1.767, "share_of_its_oxygens_on_Si": 0.14, "share_of_its_oxygens_on_Hf": 0.71}}, "Si_O_Si_bridges": 45, "oxygens_on_one_Si": 5, "O_O_bonds": 0}, "structure_from_the_learned_potentials": {"cell_angstrom": [10.5, 10.5, 29.0], "elements": "O O O Si O Si Si Si Si O O O Si O O Si O O Si O Si O O Si O Si O Si O Si O O O O O Si O O Si O Si O O O O O O Si O O O O O O O Si O Si Si Si Si O Si O O O O O Si O O O O Hf O Hf Hf O O O O O O O O O Hf Hf O O O Hf O Hf O O O O Hf O Hf O O O Hf O Hf Hf O O O O Hf Hf Hf O Hf Hf O Hf O O O Hf Hf Hf O O O Hf O Hf O O O O O O O O Hf O O O O O Ge O O Ge Ca O Ge O Ca O Ge O O O O Ge Ge O O O", "tags": "1010011110010111110000110000100011111101010100100001000111101011010101002212212212222111212111222221221121112122122111121111221212211121211112221111111111111111111111", "positions_angstrom": [[2.802, 5.097, 10.297], [8.64, 5.703, 7.544], [2.3, 9.745, 8.996], [5.654, 4.928, 6.734], [6.681, 10.021, 8.844], [5.895, 0.888, 9.066], [0.809, 3.64, 13.035], [3.202, 5.118, 11.875], [1.579, 4.799, 9.265], [6.353, 4.644, 8.181], [8.553, 8.902, 7.426], [1.436, 2.347, 12.315], [1.719, 0.686, 8.525], [8.254, 0.76, 12.137], [9.177, 6.252, 11.426], [9.239, 10.168, 11.414], [4.489, 0.6, 9.83], [0.238, 0.024, 11.895], [2.967, 1.622, 5.956], [2.766, 3.223, 5.645], [8.082, 9.222, 8.923], [2.188, 3.916, 8.014], [7.922, 7.821, 9.713], [1.502, 0.988, 11.489], [8.873, 7.211, 5.397], [7.969, 4.474, 8.391], [9.904, 9.843, 5.385], [2.728, 4.519, 6.599], [9.774, 3.976, 12.41], [0.227, 0.651, 5.926], [0.451, 7.987, 6.766], [4.494, 1.259, 5.463], [6.875, 2.879, 12.614], [9.132, 10.122, 9.807], [8.304, 4.36, 9.967], [3.4, 9.009, 8.081], [1.381, 1.42, 9.918], [6.601, 7.108, 11.814], [8.563, 2.838, 6.003], [2.88, 0.22, 11.853], [8.208, 5.837, 5.973], [6.76, 1.764, 10.162], [2.876, 1.287, 7.55], [5.553, 0.591, 12.195], [8.455, 3.114, 7.617], [5.592, 3.574, 5.869], [1.834, 4.884, 12.741], [9.53, 8.482, 6.212], [0.432, 0.506, 7.542], [6.58, 5.996, 5.926], [1.726, 0.815, 5.264], [3.996, 6.493, 12.184], [4.114, 5.325, 6.86], [0.811, 6.047, 8.553], [7.326, 1.817, 5.588], [8.089, 7.443, 11.275], [4.618, 8.813, 11.105], [4.363, 10.411, 11.294], [5.109, 7.675, 12.186], [1.43, 6.865, 7.301], [6.837, 1.503, 11.756], [1.761, 5.754, 6.15], [9.526, 4.732, 10.967], [0.364, 4.25, 10.181], [8.563, 4.352, 5.317], [3.627, 4.044, 16.505], [5.712, 1.647, 7.701], [4.635, 9.483, 7.355], [5.797, 2.002, 6.13], [8.762, 8.738, 12.047], [2.737, 7.598, 7.931], [9.898, 2.016, 5.622], [8.212, 3.074, 21.923], [9.686, 10.074, 23.307], [5.726, 2.177, 17.64], [9.688, 3.074, 23.307], [1.848, 8.323, 22.204], [4.613, 8.118, 19.146], [0.482, 4.822, 23.675], [2.962, 6.573, 21.92], [9.714, 4.865, 19.549], [5.682, 6.575, 21.726], [8.54, 1.325, 23.736], [3.289, 4.824, 23.734], [8.21, 6.577, 21.924], [9.726, 8.564, 16.122], [5.902, 3.171, 19.517], [2.319, 9.999, 16.112], [0.481, 8.324, 23.678], [7.207, 8.986, 15.494], [5.681, 10.074, 21.726], [5.61, 9.817, 19.535], [3.772, 2.982, 19.257], [0.548, 6.463, 19.633], [0.435, 3.073, 21.719], [5.73, 1.323, 23.683], [2.964, 3.074, 21.919], [8.541, 8.326, 23.736], [4.435, 3.072, 23.31], [10.326, 1.335, 18.098], [7.099, 1.325, 22.211], [3.288, 1.324, 23.733], [8.846, 1.507, 16.135], [1.799, 8.116, 15.622], [7.1, 4.825, 22.21], [9.796, 6.999, 18.017], [5.828, 6.674, 19.594], [0.251, 10.158, 19.552], [0.432, 10.072, 21.72], [5.168, 8.473, 13.556], [0.433, 6.574, 21.721], [8.542, 4.826, 23.735], [8.11, 8.37, 17.338], [7.097, 8.325, 22.213], [1.851, 4.822, 22.204], [6.647, 1.29, 19.968], [2.861, 4.737, 18.254], [0.437, 2.276, 16.421], [8.045, 3.098, 18.61], [4.432, 10.073, 23.31], [6.817, 9.991, 17.9], [1.574, 1.36, 19.999], [1.848, 4.985, 20.098], [8.497, 4.996, 17.896], [1.85, 1.324, 22.204], [9.686, 6.574, 23.307], [1.263, 9.39, 17.784], [5.73, 4.823, 23.68], [4.738, 5.132, 18.85], [4.433, 6.572, 23.31], [5.685, 3.073, 21.726], [8.189, 1.079, 18.228], [7.173, 6.68, 18.034], [2.422, 1.339, 17.123], [3.288, 8.324, 23.732], [1.125, 8.346, 20.12], [0.481, 1.325, 23.675], [1.3, 3.356, 18.114], [6.977, 8.338, 20.17], [9.101, 9.601, 18.63], [10.399, 2.888, 19.633], [2.96, 10.074, 21.92], [8.21, 10.075, 21.923], [5.729, 8.324, 23.685], [8.228, 6.076, 15.74], [9.345, 1.245, 20.162], [5.494, 8.717, 15.264], [6.516, 4.382, 16.526], [9.701, 4.02, 16.717], [5.129, 3.202, 16.4], [8.668, 3.889, 14.75], [4.231, 3.895, 12.253], [0.684, 7.815, 16.954], [5.27, 7.049, 15.895], [9.289, 10.254, 14.778], [5.191, 2.606, 14.733], [2.925, 1.544, 18.793], [4.295, 9.822, 15.783], [1.72, 6.457, 17.873], [6.302, 5.152, 13.939], [3.891, 0.197, 19.173], [6.517, 5.897, 15.577], [5.513, 3.684, 13.405], [0.907, 0.59, 15.213], [0.458, 3.364, 14.557], [6.92, 4.835, 20.112]]}, "structure_after_r2SCAN": {"cell_angstrom": [10.5, 10.5, 29.0], "elements": "O O O Si O Si Si Si Si O O O Si O O Si O O Si O Si O O Si O Si O Si O Si O O O O O Si O O Si O Si O O O O O O Si O O O O O O O Si O Si Si Si Si O Si O O O O O Si O O O O Hf O Hf Hf O O O O O O O O O Hf Hf O O O Hf O Hf O O O O Hf O Hf O O O Hf O Hf Hf O O O O Hf Hf Hf O Hf Hf O Hf O O O Hf Hf Hf O O O Hf O Hf O O O O O O O O Hf O O O O O Ge O O Ge Ca O Ge O Ca O Ge O O O O Ge Ge O O O", "tags": "1010011110010111110000110000100011111101010100100001000111101011010101002212212212222111212111222221221121112122122111121111221212211121211112221111111111111111111111", "positions_angstrom": [[2.769, 5.08, 10.289], [8.64, 5.703, 7.544], [2.297, 9.742, 8.98], [5.654, 4.928, 6.734], [6.681, 10.021, 8.844], [5.904, 0.896, 9.073], [0.764, 3.598, 13.098], [3.174, 5.068, 11.866], [1.561, 4.789, 9.261], [6.353, 4.644, 8.181], [8.553, 8.902, 7.426], [1.356, 2.282, 12.381], [1.719, 0.686, 8.525], [8.266, 0.759, 12.107], [9.114, 6.242, 11.44], [9.247, 10.151, 11.412], [4.488, 0.604, 9.81], [0.27, -0.049, 11.814], [2.967, 1.622, 5.956], [2.766, 3.223, 5.645], [8.082, 9.222, 8.923], [2.188, 3.916, 8.014], [7.897, 7.815, 9.702], [1.5, 0.97, 11.491], [8.873, 7.211, 5.397], [7.969, 4.474, 8.391], [9.904, 9.843, 5.385], [2.728, 4.519, 6.599], [9.766, 3.988, 12.388], [0.227, 0.651, 5.926], [0.451, 7.987, 6.766], [4.494, 1.259, 5.463], [6.797, 2.815, 12.66], [9.134, 10.105, 9.8], [8.282, 4.362, 9.962], [3.414, 9.001, 8.088], [1.407, 1.434, 9.917], [6.545, 7.128, 11.816], [8.563, 2.838, 6.003], [2.894, 0.224, 11.835], [8.208, 5.837, 5.973], [6.762, 1.781, 10.16], [2.876, 1.287, 7.55], [5.588, 0.504, 12.143], [8.455, 3.114, 7.617], [5.592, 3.574, 5.869], [1.819, 4.813, 12.747], [9.53, 8.482, 6.212], [0.432, 0.506, 7.542], [6.58, 5.996, 5.926], [1.726, 0.815, 5.264], [3.941, 6.464, 12.148], [4.114, 5.325, 6.86], [0.811, 6.047, 8.553], [7.326, 1.817, 5.588], [8.032, 7.446, 11.271], [4.571, 8.779, 10.997], [4.362, 10.378, 11.26], [5.021, 7.669, 12.136], [1.43, 6.865, 7.301], [6.834, 1.483, 11.753], [1.761, 5.754, 6.15], [9.507, 4.73, 10.958], [0.324, 4.246, 10.144], [8.563, 4.352, 5.317], [3.128, 4.005, 16.453], [5.712, 1.647, 7.701], [4.637, 9.455, 7.331], [5.797, 2.002, 6.13], [8.718, 8.734, 12.035], [2.737, 7.598, 7.931], [9.898, 2.016, 5.622], [7.737, 2.954, 21.948], [9.211, 9.953, 23.332], [5.095, 2.093, 17.609], [9.213, 2.953, 23.332], [1.374, 8.203, 22.229], [4.148, 8.022, 19.182], [0.007, 4.701, 23.7], [2.487, 6.453, 21.945], [9.21, 4.691, 19.501], [5.208, 6.455, 21.751], [8.066, 1.204, 23.761], [2.815, 4.703, 23.759], [7.735, 6.456, 21.948], [9.256, 8.488, 16.194], [5.392, 3.049, 19.51], [1.797, 9.927, 16.068], [0.006, 8.204, 23.703], [6.729, 8.907, 15.578], [5.207, 9.953, 21.751], [5.164, 9.698, 19.583], [3.241, 2.894, 19.25], [0.032, 6.332, 19.66], [-0.04, 2.952, 21.744], [5.255, 1.202, 23.708], [2.489, 2.953, 21.944], [8.066, 8.205, 23.761], [3.961, 2.952, 23.335], [9.91, 1.264, 18.165], [6.624, 1.204, 22.236], [2.814, 1.204, 23.758], [8.392, 1.253, 16.292], [1.296, 8.024, 15.64], [6.626, 4.704, 22.234], [9.31, 6.908, 18.074], [5.324, 6.549, 19.627], [-0.181, 10.052, 19.587], [-0.042, 9.952, 21.745], [5.0, 8.533, 13.462], [-0.042, 6.454, 21.746], [8.067, 4.706, 23.76], [7.65, 8.253, 17.423], [6.622, 8.204, 22.238], [1.376, 4.701, 22.229], [6.169, 1.183, 19.99], [2.362, 4.63, 18.227], [-0.146, 2.162, 16.421], [7.385, 2.98, 18.512], [3.958, 9.952, 23.335], [6.377, 9.888, 17.96], [1.166, 1.253, 20.013], [1.301, 4.806, 20.098], [7.937, 4.83, 17.913], [1.375, 1.203, 22.228], [9.211, 6.454, 23.332], [0.812, 9.31, 17.804], [5.256, 4.702, 23.705], [4.214, 5.044, 18.865], [3.959, 6.452, 23.335], [5.21, 2.952, 21.75], [7.758, 0.96, 18.311], [6.653, 6.557, 18.045], [1.936, 1.22, 17.109], [2.813, 8.203, 23.757], [0.641, 8.211, 20.132], [0.006, 1.204, 23.7], [0.774, 3.307, 18.015], [6.524, 8.197, 20.185], [8.668, 9.488, 18.714], [10.064, 2.802, 19.675], [2.486, 9.953, 21.945], [7.735, 9.954, 21.948], [5.254, 8.203, 23.71], [7.77, 6.198, 15.832], [8.905, 1.212, 20.191], [5.043, 8.671, 15.223], [5.968, 4.392, 16.566], [9.086, 3.899, 16.595], [4.636, 3.172, 16.373], [8.716, 4.566, 14.575], [4.227, 3.861, 12.158], [0.221, 7.744, 17.017], [4.752, 6.964, 15.703], [8.711, 10.13, 14.854], [4.824, 2.606, 14.689], [2.495, 1.412, 18.759], [3.761, 9.731, 15.62], [1.234, 6.367, 17.911], [6.196, 5.09, 13.949], [3.464, 0.088, 19.163], [6.086, 5.867, 15.61], [5.414, 3.617, 13.418], [0.366, 0.506, 15.178], [0.307, 3.417, 14.603], [6.426, 4.71, 20.115]]}, "run_times": ["melt and quench of 2 cells with the learned potential PET-MAD, 64 runs (166 atoms): 2,285 to 4,811 s each on 4 vCPUs (AMD EPYC, Intel Xeon).", "r²SCAN relaxation, 128 runs (166 atoms): 95 to 694 s each on 16 vCPUs (AMD EPYC, Intel Xeon).", "HSE06 single point, 4 runs (166 atoms): 393 to 558 s each on 16 vCPUs (AMD EPYC)."]}